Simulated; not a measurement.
{"formula": "K2NaAlF6", "space_group": "Fm-3m", "property": "phonon spectrum", "method": {"name": "harmonic phonons by finite displacements in r²SCAN", "program": "The DFT code for the forces and phonopy 4.13 for the interpolation, with our own scripts for the force constants and sums", "known_error": "In our tests of r²SCAN on insulators without moments, the highest optical frequency at Γ, without any longitudinal shift, was typically 1.3% from the measured one (91 crystals) and the entropy at 298 K 1.2% (62), with nine in ten within about 6 and 4%, but one soft polar mode was 30% too low."}, "notes": ["The force constants are from frozen waves at 8 distinct wavevectors, on a superlattice that is at least 22 Å across.", "The LO–TO splitting is from Born charges and ε∞ found by perturbation theory with r²SCAN.", "The optical frequencies at Γ are without the shift of the longitudinal modes.", "The sums over the modes are given whether or not the crystal survives to each temperature, and leave out anharmonicity and thermal expansion.", "An instability between the calculated wavevectors could be missed, as could a weak one to a uniform strain.", "The Debye temperature is that of a Debye spectrum with the same mean frequency, and can lie far from the usual one, which rests on the sound waves.", "The dispersion's lines are in the reciprocal axes of the conventional cell, and run from Γ up to the wave that doubles the primitive cell. At ζ = 0 the longitudinal modes have their shift for that direction.", "The remaining notes are on the crystal's structure and ground state.", "The gap of a halide in r²SCAN is typically 25 to 35% too narrow, by our tests."], "values": {"has_imaginary_modes": false, "highest_frequency_cm-1": 666, "optical_frequencies_at_gamma_cm-1": [64, 64, 64, 131, 131, 131, 134, 134, 134, 209, 209, 209, 242, 242, 242, 320, 320, 320, 397, 397, 397, 404, 404, 560, 590, 590, 590], "highest_longitudinal_frequency_at_gamma_cm-1": 666, "frequencies_at_zone_boundary_cm-1": {"X": [68, 105, 105, 106, 106, 107, 124, 124, 126, 126, 155, 163, 215, 215, 216, 229, 241, 241, 302, 302, 334, 403, 403, 404, 422, 462, 553, 594, 594, 614], "L": [91, 93, 93, 93, 93, 120, 120, 126, 133, 139, 139, 167, 200, 222, 222, 236, 236, 242, 311, 311, 339, 388, 388, 408, 423, 423, 561, 581, 581, 661]}, "dispersion_cm-1": {"(ζ, 0, 0)": {"ζ = 0": [0, 0, 0, 64, 64, 64, 131, 131, 131, 134, 134, 173, 209, 209, 209, 242, 242, 286, 320, 320, 320, 397, 397, 404, 404, 407, 560, 590, 590, 666], "ζ = 1/2": [62, 62, 66, 96, 96, 107, 120, 128, 128, 129, 129, 192, 212, 212, 212, 241, 241, 245, 312, 312, 327, 400, 400, 404, 408, 432, 559, 592, 592, 644], "ζ = 1": [68, 105, 105, 106, 106, 107, 124, 124, 126, 126, 155, 163, 215, 215, 216, 229, 241, 241, 302, 302, 334, 403, 403, 404, 422, 462, 553, 594, 594, 614]}, "(ζ, ζ, 0)": {"ζ = 0": [0, 0, 0, 64, 64, 64, 131, 131, 131, 134, 134, 173, 209, 209, 209, 242, 242, 286, 320, 320, 320, 397, 397, 404, 404, 407, 560, 590, 590, 666], "ζ = 1/2": [85, 87, 92, 98, 101, 118, 121, 125, 129, 132, 139, 167, 205, 214, 219, 237, 238, 247, 311, 319, 321, 388, 405, 407, 422, 423, 559, 581, 597, 645], "ζ = 1": [68, 105, 105, 106, 106, 107, 124, 124, 126, 126, 155, 163, 215, 215, 216, 229, 241, 241, 302, 302, 334, 403, 403, 404, 422, 462, 553, 594, 594, 614]}, "(ζ, ζ, ζ)": {"ζ = 0": [0, 0, 0, 64, 64, 64, 131, 131, 131, 134, 134, 173, 209, 209, 209, 242, 242, 286, 320, 320, 320, 397, 397, 404, 404, 407, 560, 590, 590, 666], "ζ = 1/4": [58, 58, 78, 83, 83, 94, 126, 127, 127, 137, 137, 166, 205, 215, 215, 240, 240, 268, 316, 316, 331, 391, 391, 408, 415, 415, 561, 585, 585, 664], "ζ = 1/2": [91, 93, 93, 93, 93, 120, 120, 126, 133, 139, 139, 167, 200, 222, 222, 236, 236, 242, 311, 311, 339, 388, 388, 408, 423, 423, 561, 581, 581, 661]}}, "density_of_states": {"bin_width_cm-1": 40, "percent_of_modes": [0, 3, 17, 17, 2, 16, 4, 7, 3, 4, 11, 1, 0, 3, 7, 2, 2]}, "mean_frequency_cm-1": 271, "mean_frequency_by_element_cm-1": {"K": 126, "Na": 238, "Al": 467, "F": 292}, "debye_temperature_of_the_mean_frequency_K": 519, "widest_gap_cm-1": 91, "branch_groups": [{"branches": 12, "range_cm-1": [0, 192], "kinetic_energy_percent": {"K": 49, "F": 44}}, {"branches": 3, "range_cm-1": [200, 222], "kinetic_energy_percent": {"F": 95}}, {"branches": 3, "range_cm-1": [229, 286], "kinetic_energy_percent": {"Na": 79, "F": 17}}, {"branches": 3, "range_cm-1": [302, 339], "kinetic_energy_percent": {"F": 98}}, {"branches": 5, "range_cm-1": [387, 462], "kinetic_energy_percent": {"F": 84, "Al": 12}}, {"branches": 1, "range_cm-1": [553, 561], "kinetic_energy_percent": {"F": 98}}, {"branches": 3, "range_cm-1": [580, 666], "kinetic_energy_percent": {"Al": 59, "F": 41}}], "zero_point_energy_meV_per_atom": 50.4, "vibrational_free_energy_meV_per_atom": {"50 K": 50, "100 K": 48, "200 K": 34, "298 K": 12, "600 K": -94, "1000 K": -293}, "vibrational_entropy_J_per_K_mol_atoms": {"50 K": 2.0, "100 K": 7.4, "200 K": 17.6, "298 K": 25.4, "600 K": 41.3, "1000 K": 53.7}, "isochoric_heat_capacity_J_per_K_mol_atoms": {"50 K": 4.8, "100 K": 11.1, "200 K": 18.0, "298 K": 21.1, "600 K": 23.8, "1000 K": 24.5}, "isochoric_specific_heat_at_298_K_J_per_g_K": 0.87, "mean_on_site_force_constant_N_per_m": {"K": 40, "Na": 82, "Al": 404, "F": 124}, "rms_displacement_along_one_axis_at_298_K_Å": {"K": 0.121, "Na": 0.094, "Al": 0.08, "F": 0.125}, "rms_displacement_along_one_axis_at_0_K_Å": {"K": 0.06, "Na": 0.058, "Al": 0.045, "F": 0.067}}, "measured": ["Measured: highest zone-centre phonon 590 cm⁻¹ (infrared band)."], "structure": {"cell": {"a": 8.084}, "sites": [["K", "8c", 0.25, 0.25, 0.25], ["Na", "4a", 0, 0, 0], ["Al", "4b", 0.5, 0.5, 0.5], ["F", "24e", 0.2758, 0, 0]], "relaxed_in": "r²SCAN", "starting_structure": "a measured one from the Crystallography Open Database"}, "ground_state": {"method": "r²SCAN", "program": "dft", "energy_above_hull_meV_per_atom": 0, "magnetic_order": "none"}, "notes_on_the_results": {"notes": ["The zone's boundary is listed only where a wave doubles the cell. The softest mode there has 100% of its kinetic energy on F, and moves the atoms mostly across the wavevector. F moves furthest."]}, "run_times": {"this_property": ["r²SCAN single point, 13 runs: from 6 s (10 atoms, 4×4×4 k-mesh) to 19 s (20 atoms, 32 k-points) on 4 vCPUs (AMD EPYC), summing to 2.9 min.", "r²SCAN single point, 25 runs (40 atoms, 16 k-points): 7 to 14 s each on 16 vCPUs (AMD EPYC), summing to 4.9 min.", "r²SCAN DFPT permittivity and Born charges with their ground state (10 atoms, 4×4×4 k-mesh, further k-points of its own for the field's response): 10 s on 4 vCPUs (AMD EPYC).", "phonopy, phonon spectrum and thermal properties from given force constants (10 atoms): 4 s on 4 vCPUs (AMD EPYC).", "phonopy, phonon density of states from given force constants (10 atoms): 5 s on 4 vCPUs (AMD EPYC).", "phonopy, phonon dispersion from given force constants (10 atoms): 2 s on 4 vCPUs (AMD EPYC).", "Together these used 91 vCPU-minutes."]}}